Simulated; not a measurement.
{"formula": "Ti2NbAlC", "space_group": "P4/mmm", "property": "Bader charges", "method": {"name": "r²SCAN, with Bader's analysis of the density", "program": "our DFT code", "known_error": "In our tests on over 100 crystals, our DFT code's and VASP's mean charges of an element differed by 0.01 e in the median, and by about 0.3 e at most, in perchlorates, where our DFT code's match a calculation with all the electrons."}, "notes": ["A Bader charge is not an oxidation state: in a salt it's usually smaller, and in an alloy it also counts how the atoms share the space.", "Our own script averages the atoms' charges, and gives any maximum of the density on a bond between two like atoms of a non-metal or metalloid to those atoms.", "Electrons between the atoms, as in an electride, count as an atom's unless the density has a maximum there."], "structure": {"cell": {"a": 4.105, "c": 4.404}, "sites": [["Ti", "2e", 0, 0.5, 0.5], ["Nb", "1a", 0, 0, 0], ["Al", "1c", 0.5, 0.5, 0], ["C", "1b", 0, 0, 0.5]], "relaxed_in": "r²SCAN", "starting_structure": "a calculated one from the Alexandria database"}, "values": {"mean_charges_e": {"Ti": 1.25, "Nb": 0.55, "Al": -0.85, "C": -2.21}, "mean_basin_volumes_Å3": {"Ti": 11.2, "Nb": 17.8, "Al": 21.4, "C": 12.7}}, "ground_state": {"method": "r²SCAN", "program": "our DFT code", "energy_above_hull_meV_per_atom": 109, "magnetic_order": "none"}, "run_times": {"this_property": ["Our DFT code, r²SCAN single point with Bader charges (5 atoms, 1,134 k-points): 13 s on 4 vCPUs (AMD EPYC)."]}}